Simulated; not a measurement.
{"title": "HF breaking the Si–N back bond of (*NH)₂(*O)Si(OH), on amorphous Si₂N₂O with 1.7 NH₂, 3.4 OH and 3.4 NH per nm², at site 1", "sort": "cleavage of a back bond", "process": "chemical etching, by neutral molecules or atoms in a vacuum, with no ions, light or solvent", "equation": "(*NH)₂(*O)Si(OH) + HF(g) → (*NH)(*O)SiF(OH) + *NH₂", "notation": "A star marks an atom that is bound to the rest of the solid, a dot a dangling bond, and (g) one molecule or atom in the gas.", "surface": "amorphous Si₂N₂O with 1.7 NH₂, 3.4 OH and 3.4 NH per nm². The values are those of this slab's site 1 alone, and a glass's other sites can differ widely, even with the same formula.", "molecules": ["HF, hydrogen fluoride"], "series": [{"series": "A molecule breaks one of a surface atom's bonds (the proton's relay: none; the surface: amorphous Si₂N₂O with 1.7 NH₂, 3.4 OH and 3.4 NH per nm²; the site: 1; the bond: to *NH (a back bond); the atom's end groups: (OH); the atom's bonds to the solid: 3)", "what_changes": "the etchant", "here": "HF"}, {"series": "A molecule breaks one of a surface atom's bonds (the etchant: HF; the surface: amorphous Si₂N₂O with 1.7 NH₂, 3.4 OH and 3.4 NH per nm²; the site: 1; the bond: to *NH (a back bond); the atom's end groups: (OH); the atom's bonds to the solid: 3)", "what_changes": "the proton's relay", "here": "none"}, {"series": "A molecule breaks one of a surface atom's bonds (the etchant: HF; the proton's relay: none; the surface: amorphous Si₂N₂O with 1.7 NH₂, 3.4 OH and 3.4 NH per nm²; the site: 1; the atom's end groups: (OH); the atom's bonds to the solid: 3; the kind of bond: one to the solid)", "what_changes": "the bond", "here": "to *NH (a back bond)"}, {"series": "A molecule breaks one of a surface atom's bonds (the etchant: HF; the proton's relay: none; the surface: amorphous Si₂N₂O with 1.7 NH₂, 3.4 OH and 3.4 NH per nm²; the site: 1; the bond: to *NH (a back bond); the atom's bonds to the solid: 3)", "what_changes": "the atom's end groups", "here": "(OH)"}, {"series": "A molecule breaks one of a surface atom's bonds (the etchant: HF; the proton's relay: none; the atom's end groups: (OH); the atom's bonds to the solid: 3; the kind of bond: one to the solid)", "what_changes": "the surface and its site, and where an atom has unlike bonds the one that breaks", "here": "amorphous Si₂N₂O with 1.7 NH₂, 3.4 OH and 3.4 NH per nm²; site 1; (*NH)₂(*O)Si(OH); bond to *NH (a back bond)"}], "method": {"slab": "The slab was cut from a glass that learned NEP potentials quenched from the melt, and that r²SCAN+rVV10 relaxed to zero stress. Its lower part is held, and the cut bonds there are capped with H. The learned PET-MAD-S 1.6 annealed both the glass and the slab's top, and r²SCAN+rVV10 then chose among several forms. For this record DFT relaxed all but the 43 held atoms of the slab's 115 (Si₃₅N₃₈H₂₄O₁₈), in a periodic cell of 10.92 by 10.79 Å at 90° (1.18 nm²) that is 25 Å high. The cell's sides and the held atoms' places were set beforehand, with our DFT code, another plane-wave PAW code.", "dft": "Plane-wave PAW DFT in VASP 6.6.1, with a cutoff of 500 eV, the Γ point alone, Gaussian smearing of 0.01 eV and a dipole correction. Each gas is one molecule in a box, at the same cutoff. The PAW datasets are VASP's F_GW_new, H_GW, N_GW_new, O_GW_new and Si, whose projectors are applied in real space on slabs. Structures were converged on r²SCAN+rVV10's own forces, to 0.03 eV/Å unless a doubt says otherwise, by our optimiser, in which a learned potential only chooses the next point. Each energy is then a single point from a fresh start, with its total moment held at a whole number. Where a closed shell on a slab had orbitals that polarise easily, or a narrow gap, a start with opposed moments was tried too, and a triplet if that won, if the gap was narrow or, in r²SCAN+rVV10, if one atom had filled and empty levels close together. A molecule with a small gap was tried at other total moments. Other methods began from r²SCAN+rVV10's moments, and on a slab kept an open shell's total. The lowest state is given, and that search can miss a lower one. The values in HSE06-D3(BJ), rev-vdW-DF2 and RPBE are such single points on r²SCAN+rVV10's structures, and not those methods' own minima or saddles. RPBE has no dispersion term, so can put a state that dispersion binds, as it does a large adsorbed molecule, far too high. Short launches in RPBE start each run, seed its spins, and print the charges of r²SCAN+rVV10's orbitals, which they then hold still. Their energies and forces, of which VASP can warn, aren't used. HSE06's exact exchange is on VASP's coarser grid (PRECFOCK = Fast), which by an estimate puts about 1% of such cases off by 0.02 to 0.05 eV, or over 10% of a small value.", "search": "Paths were searched with the potential PET-MAD (PET-MAD-S 1.6, learned from r²SCAN without spin), with D3(BJ) added. From 2 choices of reacting atoms it relaxed 175 poses with the bonds half made, tried to climb from 5 of them to saddles, and drove the bonds from 16 other starts, and found 20 paths, repeats included. 3 of the lowest paths were then tried in DFT. The record gives one that runs downhill from the gas if there is one, and otherwise the lowest, preferring those without side reactions. Each saddle has a negative curvature in DFT, and was followed down on both sides. A lower path, or another reaction altogether, may exist. Any barrier between the gas and the path's start wasn't searched for in DFT. Beside those counts, a second search from 23 new starts, with another learned potential, offered DFT one further path. The lowest product was also sought by a second search, from new starts. Adsorbed forms were then sought again, by 114 relaxations on PET-MAD, this time also keeping those in which a proton passes to a base. Some began on the nearby NH₂ groups, which was only tried for hydrogen halides. DFT relaxed none of the new forms.", "zero_point_terms": "They are harmonic, from the vibrations of 11 atoms at and around the reacting bonds, with all the others held. DFT's are from central differences of 0.03 Å, which soften the turning of an X–H, so that a free H₂'s or HF's reads up to about 200i cm⁻¹. "}, "known_errors": ["Where 17 saddles from the same search were set against experiments, mostly for small molecules on silicon and metals, r²SCAN+rVV10's energy from the gas was off by 0.38 eV on average (70% of their mean size), and too low in 16. Against seven measured activation energies of eliminations from silanes, halodisilanes and germanes in the gas, r²SCAN+rVV10 with zero-point terms was off by 0.18 eV on average (8%), and missed our mark on the changes between like reactions (0.28 eV off, or about 100% of their mean size). On those molecules ωB97M-V (7%) and CCSD(T) (5%) met our marks. The highest step of one atom's removal didn't predict the measured activation energies of eight whole etches of Si and SiO₂, and missed our mark. Three of those, all by halogens or their atoms, had a stage for which no path to a stable product was found, and the other five were off by 0.8 eV on average (about 80%). These checks, and any counts of repeated searches, are from calculations in our DFT code, another code. The quickest 26 of 28 steps that were searched afresh in both codes had the same sort of outcome, though in one a search found only a part of the path. Their r²SCAN+rVV10 barriers and other energies differed by a mean 0.018 eV (under 2%), and by at most 0.05 eV but for two reaction energies (0.13 and 0.28 eV), whose searches probably found different products. The other 2 weren't compared.", "In a random 44 steps with a whole barrier, a harder search from another seed moved that by a mean 0.04 eV (3%), and lowered no highest saddle by over 0.05 eV, but in two it found only a barrier 0.3 or 0.5 eV (5 or 48%) higher. Of eight with a partial or stray path, it lowered one by 1.05 eV (75% of those barriers' mean). Of 11 with no barrier, it gave a saddle in one. ", "Energies are electronic ones, extrapolated to no smearing, with no zero-point, thermal or entropy terms and no spin–orbit coupling. They hold for this slab and coverage, and the slab's size wasn't varied for this case.", "A lower adsorbed form may still lie nearby. "], "doubts": ["This is one patch of 1.2 nm² of one glass, whose sites differ from each other and from other patches'. Its top has tetrahedra that share an edge, which may be unusually reactive.", "Some of these results are doubtful; see the notes after them."], "reacting_bonds": {"mechanism_searched": "The reacting Si atom gains F, and the N atom from which it parts gains H.", "site_and_mechanism": "directly", "bonds_to_form": ["Si82–F116", "N81–H117"], "bonds_to_break": ["F116–H117", "Si82–N81"]}, "outcome": "One saddle was found on the path.", "values": [{"quantity": "barrier", "definition": "The energy of the saddle less that of the adsorbed complex. The path itself starts 0.46 eV above the latter, and no barrier between those two was calculated.", "eV": {"r²SCAN+rVV10": 1.03, "HSE06-D3(BJ)": 1.08, "rev-vdW-DF2": 0.96, "RPBE": 0.92}, "agreement": "The slab's 3 methods with dispersion span 0.12 eV, or 12% of r²SCAN+rVV10's value.", "zero_point_term_to_add_eV": {"r²SCAN+rVV10": 0.05}}, {"quantity": "saddle's energy from the gas", "definition": "The energy of the saddle less that of the reactants apart. It's negative where the saddle lies below the gas's level.", "eV": {"r²SCAN+rVV10": 0.15, "HSE06-D3(BJ)": 0.26, "rev-vdW-DF2": 0.14, "RPBE": 0.5}, "agreement": "The slab's 3 methods with dispersion agree on the sign, and span 0.12 eV, or 80% of r²SCAN+rVV10's value. RPBE, without dispersion, has the same sign as r²SCAN+rVV10.", "zero_point_term_to_add_eV": {"r²SCAN+rVV10": 0.11}}, {"quantity": "reverse barrier", "definition": "The energy of the saddle less that of the path's end.", "eV": {"r²SCAN+rVV10": 1.24, "HSE06-D3(BJ)": 1.15, "rev-vdW-DF2": 1.02, "RPBE": 0.98}, "agreement": "The slab's 3 methods with dispersion span 0.22 eV, or 18% of r²SCAN+rVV10's value.", "zero_point_term_to_add_eV": {"r²SCAN+rVV10": 0.01}}, {"quantity": "adsorption energy", "definition": "The energy of the adsorbed complex less that of the reactants apart. It's negative where the gas binds, before it reacts. Only places near the reacting sites were searched.", "eV": {"r²SCAN+rVV10": -0.88, "HSE06-D3(BJ)": -0.82, "rev-vdW-DF2": -0.82, "RPBE": -0.42}, "agreement": "The slab's 3 methods with dispersion agree on the sign, and span 0.06 eV, or 7% of r²SCAN+rVV10's value. RPBE, without dispersion, has the same sign as r²SCAN+rVV10.", "zero_point_term_to_add_eV": {"r²SCAN+rVV10": 0.07}}, {"quantity": "reaction energy", "definition": "The energy of the path's end less that of the reactants apart. It's negative where the step releases energy. The product is the minimum in which this path ends, and may not be the lowest.", "eV": {"r²SCAN+rVV10": -1.09, "HSE06-D3(BJ)": -0.89, "rev-vdW-DF2": -0.88, "RPBE": -0.48}, "agreement": "The slab's 3 methods with dispersion agree on the sign, and span 0.21 eV, or 19% of r²SCAN+rVV10's value. RPBE, without dispersion, has the same sign as r²SCAN+rVV10.", "zero_point_term_to_add_eV": {"r²SCAN+rVV10": 0.1}}, {"quantity": "reaction energy to the lowest product found", "definition": "The same equation's energy, to the lowest product of a separate search over sites and conformers, which a learned potential proposed and DFT relaxed. No path to that product was calculated. This case's series take this value. Its route or site: directly. In it N81 is bonded to H101, H117 and Si63; Si82 is bonded to F116, O111, O69 and N85; F116 is bonded to Si82; H117 is bonded to N81.", "eV": {"r²SCAN+rVV10": -1.3, "HSE06-D3(BJ)": -1.1, "rev-vdW-DF2": -1.09, "RPBE": -0.6}, "agreement": "The slab's 3 methods with dispersion agree on the sign, and span 0.21 eV, or 16% of r²SCAN+rVV10's value. RPBE, without dispersion, has the same sign as r²SCAN+rVV10."}], "rate_constants": {"about": "log₁₀ of rates in s⁻¹ over one saddle at one site, by harmonic transition-state theory. Each takes its method's energies, and r²SCAN+rVV10's quantum vibrations of the atoms that the zero-point terms cover, with those under 50 cm⁻¹ raised to that. The spread is that of the methods with dispersion. It isn't the whole error, since tunnelling, other paths, anharmonic motion and the other atoms' entropy are left out. None is given where a barrier is too low for the theory, or from a molecule that the method binds by under 3kT. They haven't been checked against measurements, and aren't rates of growth or etching.", "tables": [{"of": "From the gas over the saddle. It's for a free site and an ideal gas at 1 Torr, and holds while adsorbed molecules mostly desorb again. None is given where they would mostly fill the site.", "rates": [{"celsius": 250, "log10_per_second": {"r²SCAN+rVV10": 0.0, "HSE06-D3(BJ)": -1.0, "rev-vdW-DF2": 0.1, "RPBE": -3.4}, "spread_in_decades": 1.1}, {"celsius": 600, "log10_per_second": {"r²SCAN+rVV10": 0.9, "HSE06-D3(BJ)": 0.2, "rev-vdW-DF2": 0.9, "RPBE": -1.2}, "spread_in_decades": 0.7}]}, {"of": "From the adsorbed complex over the saddle. The molecule can desorb instead, so this doesn't rank gases by how readily they react.", "rates": [{"celsius": 25, "log10_per_second": {"r²SCAN+rVV10": -5.7, "HSE06-D3(BJ)": -6.6, "rev-vdW-DF2": -4.6, "RPBE": -4.0}, "spread_in_decades": 2.0}, {"celsius": 250, "log10_per_second": {"r²SCAN+rVV10": 2.0, "HSE06-D3(BJ)": 1.5, "rev-vdW-DF2": 2.6, "RPBE": 3.0}, "spread_in_decades": 1.1}, {"celsius": 600, "log10_per_second": {"r²SCAN+rVV10": 6.1, "HSE06-D3(BJ)": 5.8, "rev-vdW-DF2": 6.5, "RPBE": 6.7}, "spread_in_decades": 0.7}]}, {"of": "Backwards from the path's end over the saddle.", "rates": [{"celsius": 25, "log10_per_second": {"r²SCAN+rVV10": -9.0, "HSE06-D3(BJ)": -7.5, "rev-vdW-DF2": -5.4, "RPBE": -4.6}, "spread_in_decades": 3.6}, {"celsius": 250, "log10_per_second": {"r²SCAN+rVV10": -0.1, "HSE06-D3(BJ)": 0.7, "rev-vdW-DF2": 2.0, "RPBE": 2.4}, "spread_in_decades": 2.1}, {"celsius": 600, "log10_per_second": {"r²SCAN+rVV10": 4.5, "HSE06-D3(BJ)": 5.0, "rev-vdW-DF2": 5.8, "RPBE": 6.0}, "spread_in_decades": 1.3}]}]}, "states": {"about": "All of these are r²SCAN+rVV10's, unless a key names another method. An atom's number is its place in the cell, and a bonded neighbour is any atom within about 1.3 times the sum of the covalent radii, which at a saddle can be a mere contact. Energies count from the surface before the step, with any arriving gas far away. An imaginary wavenumber is from DFT's curvature along a direction that the optimiser's model gave, so its size is roughly a lower limit. Stiff vibrations are the harmonic ones above 1300 cm⁻¹, of the atoms around the reacting bonds alone. A slab's gap and edges are those of the whole thin slab at its k-points, surface states and underside included, so they aren't the material's own. Where a molecule has no bound empty level, its LUMO is a state of its box. The dipole is the whole cell's, and is positive where its positive end is on top. Bader's charges are from VASP's smooth valence density, in basins that critic2 found, and in tests lay up to 0.23 e from those of our DFT code (about 6% of Si's, and 10% of H's). ", "in_order": [{"state": "the surface before the step", "is": "a minimum", "lengths_Å": {"Si82–N81": 1.73}, "stiff_vibrations_per_cm": [3524, 3574, 3582], "bonded_neighbours_Å": {"N81": "H101 1.01, Si63 1.72, Si82 1.73", "Si82": "O111 1.62, O69 1.66, N85 1.70, N81 1.73"}, "bader_charges_e": {"N81": -2.01, "Si82": 3.17}, "gap_eV": {"r²SCAN+rVV10": 4.44, "HSE06-D3(BJ)": 5.19}, "band_edges_from_the_vacuum_eV": {"r²SCAN+rVV10": {"highest_filled": -5.58, "lowest_empty": -1.14}, "HSE06-D3(BJ)": {"highest_filled": -6.25, "lowest_empty": -1.06}}, "dipole_e_Å": -0.11, "angles_deg": {"Si82–N81–Si63": 121}}, {"state": "the arriving gas", "is": "a molecule of HF", "lengths_Å": {"F116–H117": 0.92}, "stiff_vibrations_per_cm": [4055], "bonded_neighbours_Å": {"F116": "H117 0.92", "H117": "F116 0.92"}, "bader_charges_e": {"F116": -0.77, "H117": 0.77}, "homo_lumo_gap_eV": {"r²SCAN+rVV10": 9.72, "HSE06-D3(BJ)": 10.73}}, {"state": "the adsorbed complex", "is": "a minimum off the path, the lowest that was found with the gas whole, which may lie at another site", "energy_eV": -0.88, "lengths_Å": {"F116–H117": 0.99, "H117–O102": 1.44, "F116–H105": 1.76}, "stiff_vibrations_per_cm": [2653, 3545, 3595, 3600], "bonded_neighbours_Å": {"O102": "H103 0.99, Si73 1.66", "H105": "O104 0.97", "F116": "H117 0.99", "H117": "F116 0.99"}, "bader_charges_e": {"O102": -1.48, "H105": 0.7, "F116": -0.8, "H117": 0.75, "sum over the atoms from the gas": -0.06}, "gap_eV": {"r²SCAN+rVV10": 4.47, "HSE06-D3(BJ)": 5.26}, "dipole_e_Å": -0.26}, {"state": "the path's start", "is": "a minimum", "energy_eV": -0.42, "lengths_Å": {"Si82–F116": 3.08, "N81–H117": 1.58, "F116–H117": 0.99, "Si82–N81": 1.76}}, {"state": "the saddle", "is": "a saddle", "energy_eV": 0.15, "lengths_Å": {"Si82–F116": 2.25, "N81–H117": 1.06, "F116–H117": 1.57, "Si82–N81": 1.85}, "angles_deg": {"H117–F116–Si82": 66, "N81–Si82–F116": 71, "F116–H117–N81": 130, "Si82–N81–H117": 92}, "imaginary_wavenumber_per_cm": 209, "stiff_vibrations_per_cm": [1559, 2835, 3291, 3444, 3641], "bonded_neighbours_Å": {"N81": "H101 1.03, H117 1.06, Si63 1.79, Si82 1.85", "Si82": "O111 1.62, O69 1.67, N85 1.70, N81 1.85, F116 2.25", "F116": "Si82 2.25", "H117": "N81 1.06"}, "bader_charges_e": {"N81": -1.91, "Si82": 3.16, "F116": -0.84, "H117": 0.57, "sum over the atoms from the gas": -0.26}, "gap_eV": {"r²SCAN+rVV10": 4.45, "HSE06-D3(BJ)": 5.25}, "dipole_e_Å": -0.42}, {"state": "the path's end", "is": "a minimum", "energy_eV": -1.09, "lengths_Å": {"Si82–F116": 1.6, "N81–H117": 1.01, "F116–H117": 2.36, "Si82–N81": 3.31}, "stiff_vibrations_per_cm": [1541, 3505, 3560, 3692, 3846], "bonded_neighbours_Å": {"N81": "H101 1.00, H117 1.01, Si63 1.70", "Si82": "F116 1.60, O69 1.61, O111 1.64, N85 1.69", "F116": "Si82 1.60", "H117": "N81 1.01"}, "bader_charges_e": {"N81": -1.72, "Si82": 3.22, "F116": -0.86, "H117": 0.47, "sum over the atoms from the gas": -0.39}, "gap_eV": {"r²SCAN+rVV10": 4.26, "HSE06-D3(BJ)": 4.87}, "dipole_e_Å": 0.13}]}, "structures": {"about": "Positions in Å of the reacting groups and the atoms that hold them, with the vacuum along +z. The minima and saddles are r²SCAN+rVV10's. The slab is periodic in its plane, so two bonded atoms may be printed a cell apart.", "the path's start": "Si63 -0.18 5.09 13.69; O69 3.22 4.80 14.16; N81 0.61 4.57 15.16; Si82 2.28 5.03 15.47; N85 2.33 6.69 15.77; H101 0.45 3.57 15.32; O111 2.80 4.16 16.74; F116 -0.02 5.39 17.49; H117 0.10 5.12 16.55", "the saddle": "Si63 -0.18 5.09 13.63; O69 3.12 4.78 14.21; N81 0.57 4.52 15.15; Si82 2.28 5.02 15.63; N85 2.36 6.71 15.79; H101 0.45 3.50 15.21; O111 2.98 4.04 16.72; F116 0.90 5.25 17.40; H117 0.17 4.90 16.05", "the path's end": "Si63 -0.28 5.04 13.72; O69 3.46 4.88 14.19; N81 0.15 4.56 15.29; Si82 3.35 5.28 15.75; N85 2.37 6.65 15.85; H101 0.21 3.61 15.61; O111 4.84 5.49 16.39; F116 2.69 4.15 16.66; H117 0.73 5.18 15.83"}, "notes_on_the_results": {"doubts": ["The path's start lies 0.46 eV above the adsorbed complex. No path up to it was converged, so a higher saddle may lie there."]}, "run_times": ["search for the lowest product with the learned potential PET-MAD and D3(BJ) (117 atoms): 840 s on 16 vCPUs (AMD EPYC).", "search for the step's paths with the learned potential PET-MAD and D3(BJ) (117 atoms): 2,768 s on 16 vCPUs (Intel Xeon).", "starts for a second search with the learned potential PET-MAD and D3(BJ) (117 atoms): 377 s on 8 vCPUs (AMD EPYC).", "searches for saddles and their ends with a learned potential, and not DFT (117 atoms): 69 s on one shared H100.", "single points on a second search's paths with the learned potential PET-MAD and D3(BJ) (117 atoms): 92 s on 4 vCPUs (AMD EPYC).", "r²SCAN+rVV10 relaxation in VASP, with the learned potential PET-MAD choosing the steps, 9 runs (115 to 117 atoms): 243 to 991 s each on 32 vCPUs (AMD EPYC, Intel Xeon).", "r²SCAN+rVV10 single point in VASP, after a rough start in RPBE, 12 runs (115 to 117 atoms): 155 to 939 s each on 32 vCPUs (AMD EPYC, Intel Xeon).", "r²SCAN+rVV10 relaxation of a molecule in VASP, with the learned potential PET-MAD choosing the steps (2 atoms): 112 s on 8 vCPUs (AMD EPYC).", "r²SCAN+rVV10 single point of a molecule in VASP, after a rough start in RPBE (2 atoms): 94 s on 8 vCPUs (AMD EPYC).", "r²SCAN+rVV10 search for saddles and their ends in VASP, with the learned potential PET-MAD choosing the steps (117 atoms): 2,760 s on 32 vCPUs (AMD EPYC).", "first guesses at the step's saddles with the learned potential PET-MAD and D3(BJ) (117 atoms): 325 s on 16 vCPUs (AMD EPYC).", "relaxations with a learned potential, and not DFT (117 atoms): 40 s on one shared H100.", "checks of the proposed structures with the learned potential PET-MAD and D3(BJ) (117 atoms): 42 s on 8 vCPUs (Intel Xeon).", "rev-vdW-DF2 single point in VASP, after a rough start in RPBE, 5 runs (115 to 117 atoms): 144 to 194 s each on 16 vCPUs (AMD EPYC, Intel Xeon).", "RPBE single point in VASP, after a rough start in RPBE, 5 runs (115 to 117 atoms): 115 to 160 s each on 16 vCPUs (Intel Xeon).", "HSE06-D3(BJ) single point in VASP, after a rough start in RPBE, 5 runs (115 to 117 atoms): 239 to 320 s each on 32 vCPUs (AMD EPYC, Intel Xeon).", "rev-vdW-DF2 single point of a molecule in VASP, after a rough start in RPBE (2 atoms): 34 s on 8 vCPUs (AMD EPYC).", "RPBE single point of a molecule in VASP, after a rough start in RPBE (2 atoms): 20 s on 8 vCPUs (AMD EPYC).", "HSE06-D3(BJ) single point of a molecule in VASP, after a rough start in RPBE (2 atoms): 30 s on 8 vCPUs (AMD EPYC).", "r²SCAN+rVV10 force constants by finite differences in VASP, 4 runs (115 to 117 atoms): 2,568 to 4,762 s each on 32 vCPUs (AMD EPYC, Intel Xeon).", "r²SCAN+rVV10 force constants by finite differences in VASP (2 atoms): 263 s on 8 vCPUs (AMD EPYC).", "search for adsorbed complexes with the learned potential PET-MAD and D3(BJ) (117 atoms): 833 s on 16 vCPUs (AMD EPYC)."]}